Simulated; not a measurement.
{"material": "amorphous Be₂Nb₂O₇ on Si", "family": "amorphous insulators on silicon, germanium and other cubic channels", "design": {"channel": "Si", "host": "Nb", "guest": "Be", "share": 0.5, "nitrogen": 0}, "what": "one cell of amorphous Be₂Nb₂O₇", "formula": "Be20Nb20O70", "method": "Quenched from the melt with the learned potential PET-MAD, which also gave the vibrations, and relaxed with its cell in r²SCAN (our DFT code). The gap with vibrations is from one snapshot, so its difference from the gap at rest is noisy. A gap is at Γ. It passes over one filled level for every 20 anions, and up to as many empty ones that are spread over fewer than ten atoms. Our DFT code is version 0.2.0, and VASP is version 6.6.1, in our patched build r10. PET-MAD gives forces in two ways, as the gradient of its energy and by a quicker direct prediction, which needn't agree with it. This cell was quenched with the gradient, and the glasses in the method's own check against measurements with the direct forces. The optical permittivity is from r²SCAN in VASP.", "check_against_measurements": {"summary": "This method failed its check, against internal photoemission from one group on 12 channels and photoemission from seven groups on silicon. Between channels, a change in the insulator's conduction edge over the channel's valence edge was 0.68 eV off (root mean square), where 0.5 was allowed and predicting no change gives 0.70. A change of insulator was 0.69 eV off for electrons, against 0.64, and 0.87 for holes, against 0.92. Without silica, both were about twice as far off as predicting no change. Against internal photoemission, the conduction edges of insulators other than silica lay 0.5 eV too low on silicon, on average, and 0.5 eV too high on germanium. Barriers for holes were 0.7 eV too high on average, and Al₂O₃'s and HfO₂'s on silicon 0.9 to 2.3 eV too high. Nine of the alloy channels weren't compared, SiGe among them. The channel's gap, which the barrier for electrons subtracts, is unchecked, as are the density, the permittivity and the bonds.", "properties": {}}, "caveats": ["By our own rule, a cell is partly crystallised if its cations' strongest Bragg peak is over half a perfect crystal's. Glassy ones have 0.15 to 0.4 of it, and some lie between.", "The hybrid's gaps of these glasses can miss those of real films by about 2 eV either way. Silica's is 9.9 eV against a measured 8.9 (Afanas'ev and Stesmans, 2000)."], "quench_ps": 15.0, "partly_crystallised": false, "density_g_cm3": 3.715, "optical_permittivity_zz": 3.759, "gap_ev": {"r2scan": 3.597, "hse06": 4.67, "dielectric_dependent_pbe0": 5.587, "dielectric_dependent_pbe0_with_vibrations": 5.261}, "cations": {"Be": {"anions_around": 3.5, "median_bond_angstrom": 1.581}, "Nb": {"anions_around": 5.45, "median_bond_angstrom": 1.96}}, "largest_force_left_ev_angstrom": 0.032, "structure_from_learned_potential": {"lattice_angstrom": [[11.236, 0.0, 0.0], [0.0, 11.236, 0.0], [0.0, 0.0, 11.236]], "sites_fractional": [["Be", 0.8419, 0.6802, 0.0522], ["O", 0.8504, 0.9488, 0.359], ["O", 0.9034, 0.4003, 0.5875], ["Nb", 0.0135, 0.9792, 0.6846], ["O", 0.8007, 0.3958, 0.0182], ["Nb", 0.6841, 0.2449, 0.3488], ["O", 0.9907, 0.9323, 0.5343], ["O", 0.2452, 0.2133, 0.5939], ["Nb", 0.5292, 0.9029, 0.5199], ["O", 0.9296, 0.6012, 0.1284], ["O", 0.7983, 0.1607, 0.4802], ["O", 0.4068, 0.0899, 0.2004], ["O", 0.2791, 0.1186, 0.3883], ["Nb", 0.7825, 0.6243, 0.68], ["O", 0.177, 0.0024, 0.7245], ["Be", 0.2093, 0.6407, 0.5543], ["O", 0.8745, 0.6374, 0.5112], ["Nb", 0.1756, 0.4921, 0.8694], ["O", 0.4376, 0.4145, 0.6012], ["O", 0.2413, 0.4181, 0.2027], ["Nb", 0.0309, 0.6768, 0.2281], ["O", 0.1711, 0.1917, 0.16], ["O", 0.6741, 0.3144, 0.2005], ["Nb", 0.4685, 0.8515, 0.9093], ["O", 0.8775, 0.8177, 0.1634], ["Be", 0.4062, 0.7377, 0.6606], ["O", 0.9987, 0.9756, 0.0152], ["Be", 0.9751, 0.8407, 0.0449], ["O", 0.7746, 0.7731, 0.7403], ["Nb", 0.45, 0.3061, 0.9017], ["O", 0.0959, 0.7793, 0.1056], ["O", 0.5321, 0.7806, 0.6286], ["Nb", 0.6692, 0.4736, 0.1267], ["Be", 0.9643, 0.4434, 0.7185], ["Nb", 0.9393, 0.2575, 0.5116], ["O", 0.0014, 0.8237, 0.7585], ["Be", 0.2513, 0.7595, 0.856], ["Be", 0.9835, 0.9137, 0.3912], ["O", 0.1893, 0.5218, 0.4898], ["O", 0.3937, 0.7243, 0.1903], ["O", 0.8834, 0.3703, 0.8151], ["O", 0.715, 0.618, 0.0397], ["Be", 0.2534, 0.2989, 0.1355], ["O", 0.4744, 0.7838, 0.396], ["O", 0.511, 0.2263, 0.3862], ["Nb", 0.8909, 0.0847, 0.9578], ["Be", 0.9954, 0.7026, 0.4944], ["O", 0.4268, 0.0126, 0.6089], ["O", 0.0072, 0.7694, 0.3706], ["O", 0.0634, 0.4384, 0.9729], ["Be", 0.2222, 0.8343, 0.0862], ["Be", 0.4258, 0.1205, 0.3398], ["O", 0.4672, 0.9896, 0.3738], ["Be", 0.7634, 0.0303, 0.433], ["O", 0.9942, 0.5183, 0.3409], ["O", 0.5748, 0.309, 0.7856], ["Be", 0.6552, 0.624, 0.9132], ["O", 0.2695, 0.9096, 0.1955], ["O", 0.359, 0.7901, 0.7762], ["O", 0.7695, 0.0293, 0.0714], ["O", 0.1602, 0.6595, 0.8205], ["Nb", 0.767, 0.934, 0.2112], ["Nb", 0.4548, 0.3997, 0.4508], ["O", 0.5568, 0.717, 0.9068], ["O", 0.84, 0.3429, 0.372], ["O", 0.6919, 0.082, 0.3031], ["O", 0.0856, 0.2871, 0.4206], ["O", 0.0678, 0.0015, 0.3148], ["Nb", 0.7913, 0.5028, 0.4275], ["Be", 0.2273, 0.2342, 0.4569], ["O", 0.7037, 0.5391, 0.8111], ["O", 0.56, 0.9762, 0.8533], ["O", 0.4821, 0.9051, 0.0683], ["O", 0.6789, 0.9565, 0.5158], ["O", 0.5858, 0.4074, 0.9771], ["Nb", 0.7235, 0.3484, 0.8692], ["O", 0.5085, 0.5043, 0.1595], ["Be", 0.4379, 0.1653, 0.0926], ["Be", 0.9411, 0.3645, 0.9594], ["O", 0.8923, 0.7654, 0.9558], ["Be", 0.0534, 0.6918, 0.7221], ["O", 0.3296, 0.4143, 0.8589], ["Be", 0.4133, 0.6689, 0.4424], ["O", 0.0938, 0.7002, 0.589], ["O", 0.3666, 0.2827, 0.0609], ["O", 0.9612, 0.2251, 0.9842], ["O", 0.7305, 0.1759, 0.8912], ["Nb", 0.3079, 0.1009, 0.685], ["O", 0.3369, 0.6843, 0.5579], ["O", 0.9398, 0.5885, 0.7331], ["Nb", 0.1493, 0.4495, 0.3559], ["O", 0.5241, 0.1628, 0.9872], ["O", 0.9981, 0.1559, 0.6232], ["O", 0.2993, 0.3396, 0.404], ["O", 0.7341, 0.5463, 0.2789], ["Nb", 0.4509, 0.8841, 0.2343], ["O", 0.4187, 0.549, 0.3747], ["O", 0.1883, 0.6146, 0.2631], ["Be", 0.8831, 0.7975, 0.8273], ["O", 0.2892, 0.5743, 0.0208], ["O", 0.6861, 0.5596, 0.5563], ["Be", 0.6124, 0.0939, 0.9098], ["O", 0.8928, 0.0269, 0.7959], ["O", 0.1049, 0.4311, 0.7381], ["O", 0.6379, 0.3942, 0.4351], ["Nb", 0.2029, 0.0608, 0.2517], ["O", 0.2852, 0.8323, 0.9666], ["O", 0.6273, 0.854, 0.2312], ["Nb", 0.3459, 0.5663, 0.1686], ["O", 0.3617, 0.1767, 0.8184]]}, "structure_after_r2scan": {"lattice_angstrom": [[10.96, -0.072, -0.195], [-0.072, 11.321, -0.032], [-0.195, -0.032, 11.382]], "sites_fractional": [["Be", 0.8404, 0.6854, 0.0545], ["O", 0.8563, 0.9542, 0.3369], ["O", 0.8988, 0.4008, 0.5847], ["Nb", 0.0108, 0.9758, 0.6773], ["O", 0.8081, 0.3976, 0.0174], ["Nb", 0.6868, 0.241, 0.3428], ["O", 0.9776, 0.926, 0.5301], ["O", 0.252, 0.2201, 0.5979], ["Nb", 0.5338, 0.9086, 0.5142], ["O", 0.9308, 0.5985, 0.1268], ["O", 0.8007, 0.1558, 0.4666], ["O", 0.3891, 0.1233, 0.2081], ["O", 0.2802, 0.1208, 0.3971], ["Nb", 0.7752, 0.624, 0.6777], ["O", 0.181, 0.9975, 0.7022], ["Be", 0.2124, 0.6406, 0.5608], ["O", 0.8732, 0.6394, 0.5105], ["Nb", 0.1793, 0.4907, 0.8669], ["O", 0.4528, 0.4182, 0.6007], ["O", 0.2391, 0.4133, 0.2063], ["Nb", 0.0323, 0.6746, 0.2299], ["O", 0.1527, 0.1933, 0.1676], ["O", 0.6776, 0.3142, 0.1969], ["Nb", 0.4686, 0.8559, 0.9178], ["O", 0.8621, 0.8087, 0.1533], ["Be", 0.4092, 0.7518, 0.6653], ["O", 0.9809, 0.9787, 0.0341], ["Be", 0.968, 0.8416, 0.0499], ["O", 0.7745, 0.7726, 0.7357], ["Nb", 0.4464, 0.299, 0.9026], ["O", 0.0935, 0.7832, 0.1143], ["O", 0.5351, 0.7994, 0.6326], ["Nb", 0.6775, 0.4707, 0.1235], ["Be", 0.9598, 0.4447, 0.7163], ["Nb", 0.9403, 0.2587, 0.5109], ["O", 0.0045, 0.8241, 0.7572], ["Be", 0.2497, 0.7632, 0.8548], ["Be", 0.9856, 0.9107, 0.3858], ["O", 0.1911, 0.523, 0.4949], ["O", 0.3845, 0.7151, 0.1948], ["O", 0.88, 0.3725, 0.812], ["O", 0.7128, 0.6162, 0.0379], ["Be", 0.2369, 0.2965, 0.1321], ["O", 0.4752, 0.7789, 0.4022], ["O", 0.5171, 0.2244, 0.3922], ["Nb", 0.886, 0.087, 0.9523], ["Be", 0.9947, 0.7068, 0.4944], ["O", 0.4402, 0.0269, 0.5987], ["O", 0.005, 0.7669, 0.3696], ["O", 0.07, 0.4357, 0.9713], ["Be", 0.2221, 0.8365, 0.0886], ["Be", 0.4246, 0.1232, 0.3428], ["O", 0.4618, 0.9856, 0.3637], ["Be", 0.767, 0.0274, 0.4142], ["O", 0.9921, 0.5159, 0.3457], ["O", 0.57, 0.3057, 0.7863], ["Be", 0.6532, 0.6256, 0.911], ["O", 0.2768, 0.9167, 0.1918], ["O", 0.3565, 0.8026, 0.7774], ["O", 0.7396, 0.0244, 0.0496], ["O", 0.1635, 0.6575, 0.8188], ["Nb", 0.7586, 0.9335, 0.1961], ["Nb", 0.464, 0.402, 0.4531], ["O", 0.5595, 0.7237, 0.9047], ["O", 0.8455, 0.3394, 0.3699], ["O", 0.688, 0.0806, 0.2864], ["O", 0.0866, 0.2873, 0.4257], ["O", 0.0803, 0.9919, 0.321], ["Nb", 0.7967, 0.5023, 0.4269], ["Be", 0.2308, 0.2358, 0.4609], ["O", 0.6982, 0.542, 0.8092], ["O", 0.5592, 0.983, 0.8762], ["O", 0.4881, 0.9, 0.0811], ["O", 0.6896, 0.9526, 0.5002], ["O", 0.5845, 0.407, 0.977], ["Nb", 0.7204, 0.3509, 0.8686], ["O", 0.5113, 0.4979, 0.1625], ["Be", 0.4267, 0.1826, 0.0988], ["Be", 0.9456, 0.3631, 0.9579], ["O", 0.8952, 0.7619, 0.953], ["Be", 0.0542, 0.6915, 0.7205], ["O", 0.3327, 0.4122, 0.8508], ["Be", 0.4168, 0.665, 0.4514], ["O", 0.0964, 0.7027, 0.5902], ["O", 0.3447, 0.2859, 0.0488], ["O", 0.9659, 0.2241, 0.9774], ["O", 0.7304, 0.1827, 0.902], ["Nb", 0.3156, 0.1006, 0.6779], ["O", 0.3439, 0.6835, 0.5654], ["O", 0.9381, 0.5887, 0.7294], ["Nb", 0.1525, 0.4496, 0.3613], ["O", 0.5236, 0.1709, 0.0066], ["O", 0.9935, 0.1513, 0.6201], ["O", 0.3016, 0.3414, 0.4077], ["O", 0.7402, 0.543, 0.2768], ["Nb", 0.4503, 0.8643, 0.2392], ["O", 0.42, 0.5487, 0.3789], ["O", 0.1888, 0.6078, 0.2662], ["Be", 0.8867, 0.7943, 0.8261], ["O", 0.292, 0.5645, 0.0213], ["O", 0.6798, 0.5629, 0.5484], ["Be", 0.6249, 0.0886, 0.9575], ["O", 0.8995, 0.0274, 0.7972], ["O", 0.1026, 0.4303, 0.7365], ["O", 0.647, 0.3915, 0.4312], ["Nb", 0.2072, 0.0664, 0.2534], ["O", 0.2823, 0.8296, 0.97], ["O", 0.6319, 0.8439, 0.2442], ["Nb", 0.3469, 0.5519, 0.1692], ["O", 0.3636, 0.1653, 0.8204]]}, "run_times": ["r²SCAN and HSE06 on the channel's crystal in our DFT code (8 atoms): 26 s on 16 vCPUs (Intel Xeon).", "melt and quench of the insulator on the channel with PET-MAD, 10 runs (225 atoms): 705 to 1,757 s each on 16 vCPUs (AMD EPYC, Intel Xeon).", "r²SCAN relaxation of the stack in our DFT code, 10 runs (225 atoms): 147 to 414 s each on 16 vCPUs (AMD EPYC, Intel Xeon).", "melt, quench and vibrations of the glass with PET-MAD, on its energy's gradient, 6 runs (110 atoms): 6,662 to 7,071 s each on 4 vCPUs (AMD EPYC).", "r²SCAN relaxation of the glass in our DFT code, 6 runs (110 atoms): 147 to 1,696 s each on 16 vCPUs (AMD EPYC, Intel Xeon).", "levels of the glass in our DFT code, once with HSE06 and twice with dielectric-dependent PBE0, 6 runs (110 atoms): 192 to 618 s each on 16 vCPUs (AMD EPYC)."]}